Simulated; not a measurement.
{"formula": "Zn3Al", "space_group": "P4/mmm", "property": "electric field gradients and quadrupole couplings", "method": {"name": "r²SCAN", "program": "dft", "known_error": "In our tests on 74 crystals, 83 quadrupole couplings of various elements lay typically 10% from the measured ones, and within 25% four times in five, though small ones can be far off."}, "notes": ["The gradients are for atoms at rest. Vzz is the tensor's principal value of largest size. A coupling is the size of eQVzz/h, for the isotope's tabulated quadrupole moment Q (Stone, IAEA, INDC(NDS)-0833, 2021). A site's number counts its element's sites in the structure's order."], "caution": "Some of these results are doubtful; see the notes after them.", "structure": {"cell": {"a": 2.76, "c": 7.792}, "sites": [["Zn", "1a", 0, 0, 0], ["Zn", "2h", 0.5, 0.5, 0.2443], ["Al", "1b", 0, 0, 0.5]], "relaxed_in": "r²SCAN", "starting_structure": "a calculated one from the Alexandria database"}, "values": {"sites": {"Zn1": {"Vzz_1e21_V_per_m2": null}, "Zn2": {"Vzz_1e21_V_per_m2": -0.55, "asymmetry": 0.0, "isotope": "67Zn", "quadrupole_coupling_size_MHz": 1.62, "highest_NQR_line_MHz": 0.487}, "Al": {"Vzz_1e21_V_per_m2": 0.73, "asymmetry": 0.0, "Vzz_axis": "along c", "isotope": "27Al", "quadrupole_coupling_size_MHz": 2.6, "highest_NQR_line_MHz": 0.781}}}, "ground_state": {"method": "r²SCAN", "program": "dft", "energy_above_hull_meV_per_atom": 36, "magnetic_order": "none"}, "notes_on_the_results": {"notes": ["In 10²¹ V/m², Vzz comes out as −0.17 (asymmetry 0.00) at Zn1. That isn't given as a value, since it changes much with the k-points.", "By Löwdin's projections, Al's p orbital along the axis of Vzz holds 1.08 electrons, and the two across it 0.85 each on average. These counts move charge from anions to cations, so they compare only between sites with like neighbours, and to about 0.03 electron. In our tests such counts followed large changes of a gradient, but not always those of about 10%.", "At Zn2, a coarser mesh of k-points may change the gradient by up to a quarter, or by 0.04 × 10²¹ V/m² where it is small."]}, "run_times": {"this_property": ["r²SCAN single point with electric field gradients (4 atoms, 16,000 k-points): 13 s on 16 vCPUs (AMD EPYC).", "r²SCAN single point with electric field gradients (4 atoms, 6,300 k-points): 19 s on 4 vCPUs (Intel Xeon).", "r²SCAN single point (4 atoms, 3,468 k-points): 21 s on 4 vCPUs (Intel Xeon).", "Together these used 6.1 vCPU-minutes."]}}